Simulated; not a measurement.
{"formula": "LaYPd5Ga2", "space_group": "P4/mmm", "property": "electric field gradients and quadrupole couplings", "method": {"name": "r²SCAN", "program": "our DFT code", "known_error": "In our tests on 74 crystals, 83 quadrupole couplings of various elements lay typically 10% from the measured ones, and within 25% four times in five, though small ones can be far off."}, "notes": ["The gradients are for atoms at rest. Vzz is the tensor's principal value of largest size. A coupling is the size of eQVzz/h, for the isotope's tabulated quadrupole moment Q (Stone, IAEA, INDC(NDS)-0833, 2021). A site's number counts its element's sites in the structure's order."], "caution": "Some of these results are doubtful; see the notes after them.", "structure": {"cell": {"a": 4.248, "c": 9.228}, "sites": [["La", "1a", 0, 0, 0], ["Y", "1b", 0, 0, 0.5], ["Pd", "1c", 0.5, 0.5, 0], ["Pd", "4i", 0, 0.5, 0.2297], ["Ga", "2h", 0.5, 0.5, 0.366]], "relaxed_in": "r²SCAN", "starting_structure": "a calculated one from the Alexandria database"}, "values": {"sites": {"La": {"Vzz_1e21_V_per_m2": -1.67, "asymmetry": 0.0, "isotope": "139La", "quadrupole_coupling_size_MHz": 8.33, "highest_NQR_line_MHz": 1.79}, "Y": {"Vzz_1e21_V_per_m2": -4.23, "asymmetry": 0.0}, "Pd1": {"Vzz_1e21_V_per_m2": -12.1, "asymmetry": 0.0, "isotope": "105Pd", "quadrupole_coupling_size_MHz": 194, "highest_NQR_line_MHz": 58.1}, "Pd2": {"Vzz_1e21_V_per_m2": -4.77, "asymmetry": 0.6, "isotope": "105Pd", "quadrupole_coupling_size_MHz": 76.0, "highest_NQR_line_MHz": 21.5}, "Ga": {"Vzz_1e21_V_per_m2": 0.43, "asymmetry": 0.0, "Vzz_axis": "along c (towards a neighbouring Ga)", "isotope": "69Ga", "quadrupole_coupling_size_MHz": 1.79, "highest_NQR_line_MHz": 0.893}}}, "ground_state": {"method": "r²SCAN", "program": "our DFT code", "energy_above_hull_meV_per_atom": 73, "magnetic_order": "none"}, "notes_on_the_results": {"notes": ["By Löwdin's projections, Ga's p orbital along the axis of Vzz holds 0.82 electrons, and the two across it 0.86 each on average. These counts move charge from anions to cations, so they compare only between sites with like neighbours, and to about 0.03 electron. In our tests an imbalance of under 0.2 electron followed the gradient poorly.", "The gradient at Pd1 and Pd2 is what is left of large parts that cancel. In our repeats of gradients over 0.3 × 10²¹ V/m² that passed our other checks, our DFT code's and VASP's sizes differed by over a quarter at 3 of 36 sites of Pd and 12 of 55 of Pt.", "At La, Y, Pd1 and Pd2, a coarser mesh of k-points may change the gradient by up to a quarter, or by 0.04 × 10²¹ V/m² where it is small."]}, "run_times": {"this_property": ["Our DFT code, r²SCAN single point with electric field gradients (9 atoms, 2,352 k-points): 19 s on 16 vCPUs (AMD EPYC).", "Our DFT code, r²SCAN single point with electric field gradients (9 atoms, 1,152 k-points): 37 s on 4 vCPUs (Intel Xeon).", "Our DFT code, r²SCAN single point (9 atoms, 512 k-points): 33 s on 4 vCPUs (Intel Xeon).", "Together these used 9.7 vCPU-minutes."]}}